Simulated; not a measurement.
{"formula": "Sb2S3", "space_group": "Pnma", "property": "the electronic and static permittivities, Born charges and optical vibrations at Γ", "method": {"name": "the dielectric response, starting from the crystal as relaxed in r²SCAN+rVV10", "program": "our DFT code", "run_in": "r²SCAN+rVV10", "as_run": ["Our DFT code calculated the response to a field by perturbation theory in r²SCAN, and the vibrations at Γ from displacements in r²SCAN+rVV10, for the relaxed crystal."], "by_quantity": ["birefringence: r²SCAN, of the electrons alone, at long wavelengths; in size", "electronic permittivity: r²SCAN", "refractive index: r²SCAN, of the electrons alone, at long wavelengths"], "in_general": "Perturbation theory gives the electronic permittivity and, except in most magnets, the Born charges. Where it can't take the ground state's functional, another stands in. Harmonic vibrations give the ions' part. Against measurements, r²SCAN's electronic permittivity was typically 5% off (HSE06's 2%), at worst 31% high or 66% low, and the top frequency 3%. Across 120 crystals, r²SCAN's static permittivity was typically 4% off below 20, and 21% above. Our DFT code gives the electrons' response and force constants. A repeat uses VASP. Our own scripts take slopes where runs give only forces or Berry phases, impose symmetry and sum rules, find the modes, and apply Gonze and Lee's formulas."}, "notes": ["Our DFT code calculated the response to a field by perturbation theory in r²SCAN, and the vibrations at Γ from displacements in r²SCAN+rVV10, for the relaxed crystal."], "structure": {"cell": {"a": 11.479, "b": 3.842, "c": 11.214}, "sites": [["Sb", "4c", 0.0289, 0.25, 0.1732], ["Sb", "4c", 0.3526, 0.25, 0.965], ["S", "4c", 0.0496, 0.25, 0.6223], ["S", "4c", 0.2046, 0.25, 0.3091], ["S", "4c", 0.376, 0.25, 0.5608]], "relaxed_in": "r²SCAN+rVV10", "starting_structure": "a measured one from the Crystallography Open Database"}, "values": {"electronic_permittivity": "11.16 (in r²SCAN)", "static_permittivity": 67.8, "refractive_index": "3.341 (in r²SCAN)", "birefringence": "0.909 (in r²SCAN)", "lowest_optical_vibration_at_Γ_in_cm⁻¹": 24, "highest_vibration_at_Γ_without_the_longitudinal_shift_in_cm⁻¹": 344, "highest_vibration_at_Γ_with_the_longitudinal_shift_in_cm⁻¹": 345}, "notes_on_the_results": {"notes": ["Electronic permittivity ε∞, with the ions held: 7.73 along a, 13.61 along b and 12.14 along c, with a mean of 11.16. Well below the gap and above the vibrations, the mean gives a refractive index of 3.341, and the birefringence is 0.909.", "Born charges in e, as means over directions: Sb1 +4.43 (principal values +1.77, +5.19 and +6.32), Sb2 +4.48 (principal values +2.60, +4.05 and +6.79), S1 −3.06 (principal values −3.82, −3.78 and −1.58), S2 −2.75 (principal values −3.71, −3.42 and −1.12), S3 −3.10 (principal values −4.45, −3.57 and −1.27).", "Static permittivity, with the ions free and the cell held: 11.0 along a, 116 along b and 76.1 along c, with a mean of 67.8. Of the 56.7 that the ions add to the mean, 16.8 comes from the vibration at 48 cm⁻¹ (kinetic energy 90% Sb), 16.8 from that at 111 cm⁻¹ (72% S and 28% Sb) and 11.4 from that at 84 cm⁻¹ (62% Sb and 38% S). The lowest vibration that adds 0.1 or more is at 32 cm⁻¹ (73% Sb and 27% S), and adds 0.15. The polar vibrations' mean frequency, weighted by what each adds and taken over inverse squares, is 63 cm⁻¹.", "Optical vibrations at Γ, without the longitudinal shift, run from 24 to 344 cm⁻¹, and number 57. The lowest one's kinetic energy is 84% Sb and 16% S, and the highest one's 80% S and 20% Sb. With the field that a long polar wave brings, the highest frequency in any direction is 345 cm⁻¹."]}, "run_times": {"this_calculation": ["Our DFT code, r²SCAN+rVV10 finite-difference Γ-point phonons with their ground state (20 atoms, 32 k-points): 7.3 min on 16 vCPUs (Intel Xeon).", "Our DFT code, r²SCAN DFPT permittivity and Born charges with their ground state (20 atoms, 32 k-points, 160-point k-mesh for the field's response in a reduced basis): 21 min on 16 vCPUs (Intel Xeon).", "Together these used 7.4 vCPU-hours."]}}